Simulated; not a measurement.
{"formula": "HgMnTeO6", "space_group": "P312", "property": "relaxed structure and formation energy", "method": {"name": "r²SCAN+U (U = 1.7 eV on Mn)", "program": "our DFT code", "known_error": "On oxides and halides with a U in our tests, it missed measured formation enthalpies by 0.03 eV per atom and volumes by 1% on average. Its competing phases and elements may have used any of our builds. Put on one zero, their energies agreed within 0.13 meV per atom in nine of ten, but about one magnetic run in fifty ended in another state."}, "notes": ["A learned potential took the relaxation's first steps, and DFT finished it. No distortion of lower symmetry was looked for, except any that an order of spins or orbitals brings, so the crystal may be unstable against one.", "The values with spin–orbit coupling rest on a further run, with no atom moved and the spins started along c. All the others leave it out. In our tests on six compounds, our DFT code and VASP differed by 0.01 eV per atom on average in the coupling's effect on the formation energy.", "The hull is built from a list of measured and predicted phases of these elements, in the same method. Most of those were relaxed by a learned potential and then loosely by DFT, which in a few left the potential's cell as it was.", "The energies of the metals with a U, and of O₂, F₂ and Cl₂, each have a shift that is fitted to measured formation enthalpies.", "Our list of phases has no other structure of this formula, so none was compared.", "In our tests on oxides, the gap in r²SCAN with a U missed measured ones by 0.5 eV on average, and was about as often too wide as too narrow.", "r²SCAN+U can choose the wrong magnetic order, or give one to a crystal that really has none."], "values": {"formation_energy_eV_per_atom": -1.267, "energy_above_hull_meV_per_atom": 0, "band_gap_eV": 1.83, "gap_is_direct": false, "least_direct_gap_eV": 2.28, "density_g_per_cm3": 7.17, "volume_Å3_per_atom": 12.33, "magnetic_order": "ferromagnetic", "kind_of_order_is_decided_in_this_method": true, "net_moment_μB_per_formula_unit": 3.0, "formation_energy_with_spin_orbit_eV_per_atom": -1.254, "band_gap_with_spin_orbit_eV": 1.79, "dimensions_of_bonding": 3, "is_polar": false, "nearest_neighbours_Å": {"Mn–O": 1.91, "Te–O": 1.93, "Hg–O": 2.37}, "neighbours": {"Hg": "6 O at 2.37 Å [HgO₆ octahedron]", "Mn": "6 O at 1.91 Å [MnO₆ octahedron, angles 81 to 95°]", "Te": "6 O at 1.93 Å [TeO₆ octahedron, angles 80 to 95°]", "O": "1 Mn at 1.91 Å, 1 Te at 1.93 Å (Mn–O–Te 100°) and 1 Hg at 2.37 Å"}, "shortest_distances_of_other_pairs_Å": {"Hg–Mn": 3.84}, "lowest_mixture_of_other_formulas": [{"formula": "HgTeO4", "space_group": "P2_1/c", "share_of_atoms": 0.667, "formation_energy_eV_per_atom": -0.924, "structure_is_by_analogy": true}, {"formula": "MnO2", "space_group": "P4_2/mnm", "share_of_atoms": 0.333, "formation_energy_eV_per_atom": -1.836, "structure_is_from": "the Materials Project"}], "energy_above_that_mixture_meV_per_atom": -39}, "structure": {"cell": {"a": 5.083, "c": 4.961}, "sites": [["Hg", "1a", 0, 0, 0], ["Mn", "1d", "1/3", "2/3", 0.5], ["Te", "1f", "2/3", "1/3", 0.5], ["O", "6l", 0.0038, 0.3755, 0.7126]], "relaxed_in": "r²SCAN+U (U = 1.7 eV on Mn)", "before_relaxation": {"source": "a calculated one from the Alexandria database", "space_group": "P312", "cell": {"a": 5.168, "c": 5.032}, "sites": [["Hg", "1a", 0, 0, 0], ["Mn", "1d", "1/3", "2/3", 0.5], ["Te", "1f", "2/3", "1/3", 0.5], ["O", "6l", 0.0027, 0.3757, 0.7133]]}}, "notes_on_the_results": {"notes": ["Through its 6 O, Hg shares corners with 6 Mn and 6 Te. Through its 6 O, Mn shares edges with 3 Te, and corners with 6 Hg. Through its 6 O, Te shares edges with 3 Mn, and corners with 6 Hg.", "The formation energy is relative to solid Hg, Mn's fitted energy, trigonal Te and O₂'s fitted energy.", "The relaxed crystal is itself among the listed phases, one from Alexandria.", "Occupations of the d shells' natural orbitals, out of 1 for each spin, with U = 1.7 eV on Mn: Mn, majority 0.99 × 3, 0.49 × 2 and minority 0.32 × 2, 0.13 × 2, 0.11.", "The band gap runs from the top of the valence bands at a point near k = (0.65, −0.31, 0.15) in the majority spin to the bottom of the conduction bands at Γ in the other. The least direct gap within one spin lies at a point near k = (0.66, −0.33, 0.43). Here k is in the reciprocal axes of the conventional cell."]}, "run_times": {"relaxation_and_ground_state": ["The learned potential PET-OMat, first guess at the structure, which DFT may not use (9 atoms): 13 s on 4 vCPUs (AMD EPYC).", "Our DFT code, r²SCAN+U single point, 3 runs (spin-polarised): from 14 s (9 atoms, 96 k-points) to 24 s (18 atoms, 256 k-points) on 4 vCPUs (Intel Xeon), summing to 55 s.", "Our DFT code, r²SCAN+U relaxation (9 atoms, 96 k-points, spin-polarised, 6 steps): 11 s on 4 vCPUs (Intel Xeon 6975P-C).", "Our DFT code, r²SCAN+U single point (9 atoms, 96 k-points, light settings): 9 s on 4 vCPUs (AMD EPYC).", "Our DFT code, r²SCAN+U single point, 7 runs (spin-polarised, light settings): from 9 s (9 atoms, 96 k-points) to 19 s (18 atoms, 48 k-points) on 4 vCPUs (AMD EPYC), summing to 90 s.", "Our DFT code, r²SCAN+U single point, 3 runs (36 atoms, spin-polarised): from 19 s (48 k-points, light settings) to 2.4 min (128 k-points) on 16 vCPUs (AMD EPYC), summing to 3.0 min.", "Our DFT code, r²SCAN+U single point with band energies, 2 runs (9 atoms, spin-polarised): 8 s (4×4×4 k-mesh, bands at 13 k-points) and 28 s (8×8×8 k-mesh, bands at 82 k-points) on 4 vCPUs (Intel Xeon).", "Our DFT code, r²SCAN+U single point with band energies (9 atoms, 8×8×8 k-mesh, bands at 27 k-points, spin-polarised): 3 s on one H100 GPU.", "Our DFT code, r²SCAN+U single point with band energies (9 atoms, 8×8×8 k-mesh, bands at 24 k-points, spin-polarised): 14 s on 16 vCPUs (Intel Xeon).", "Our DFT code, r²SCAN+U+SOC single point with band energies (9 atoms, 4×4×4 k-mesh, bands at 13 k-points): 42 s on 4 vCPUs (Intel Xeon 6975P-C).", "Together these used 69 vCPU-minutes and 3 s of an H100."]}}